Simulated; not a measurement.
{"formula": "Fe2Pd8As", "space_group": "C2/m", "property": "Bader charges", "method": {"name": "r²SCAN, with Bader's analysis of the density", "program": "our DFT code", "known_error": "In our tests on over 100 crystals, our DFT code's and VASP's mean charges of an element differed by 0.01 e in the median, and by about 0.3 e at most, in perchlorates, where our DFT code's match a calculation with all the electrons."}, "notes": ["Sites are numbered by element in the order of the structure's list, and are given only where an element's atoms differ by 0.05 e or more.", "A Bader charge is not an oxidation state: in a salt it's usually smaller, and in an alloy it also counts how the atoms share the space.", "Our own script averages the atoms' charges, and gives any maximum of the density on a bond between two like atoms of a non-metal or metalloid to those atoms.", "Electrons between the atoms, as in an electride, count as an atom's unless the density has a maximum there.", "The remaining notes are on the crystal's structure and ground state.", "r²SCAN puts the magnetic metals Cr, Fe and Co too low in energy beside many of their compounds, so one that has been made can seem unstable, most of all where that element is among its competing phases.", "r²SCAN can give a metal moments that are too large, or that the real one lacks, and can choose the wrong order."], "structure": {"cell": {"a": 13.809, "b": 4.082, "c": 5.888, "beta": 102.85}, "sites": [["Fe", "4i", 0.2836, 0, 0.3419], ["Pd", "4i", 0.097, 0, 0.4583], ["Pd", "4i", 0.1717, 0, 0.9278], ["Pd", "4i", 0.337, 0, 0.7718], ["Pd", "4i", 0.462, 0, 0.2459], ["As", "2a", 0, 0, 0]], "relaxed_in": "r²SCAN", "starting_structure": "a calculated one from the Alexandria database"}, "values": {"mean_charges_e": {"Fe": 0.83, "Pd": -0.22, "As": 0.14}, "charges_of_unlike_sites_e": {"Pd1": -0.22, "Pd2": -0.24, "Pd3": -0.3, "Pd4": -0.13}, "mean_basin_volumes_Å3": {"Fe": 10.6, "Pd": 15.7, "As": 14.8}}, "ground_state": {"method": "r²SCAN", "program": "our DFT code", "energy_above_hull_meV_per_atom": 64, "magnetic_order": "ferromagnetic"}, "run_times": {"this_property": ["Our DFT code, r²SCAN single point with Bader charges (11 atoms, 640 k-points, spin-polarised): 95 s on 16 vCPUs (AMD EPYC)."]}}